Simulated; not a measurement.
{"formula": "TiPtGe", "space_group": "F-43m", "property": "point defect", "of": {"defect": "Sb on Ge's site"}, "method": {"name": "r²SCAN supercell at one k-point, searched from several starting structures in PBEsol, corrected for its size, and set against HSE06's band edges", "program": "VASP 6.6.1, with our DFT code for the band edges and the permittivity, and pydefect 0.10.1 for the correction", "known_error": "Twenty donors' levels were 0.15 eV from measured ones on average, but the seven deeper than 0.1 eV were 0.4 off and the worst 1.4; formation energies were 0.5 eV off for Schottky and Frenkel pairs, nearly all in halides, and a like calculation of neutral oxygen vacancies was 0.8 eV off."}, "notes": ["Charges from +1 to −1 were calculated, in a supercell of 48 atoms whose images lie 10.3 Å apart. There, at one mean-value k-point, away from Γ, VASP relaxed eight defect structures with PBEsol, and then, with r²SCAN, the best at each charge that the defect held. A relaxation stops, often at its first step in the second functional, once it is predicted to gain under 4 meV more in the first or 8 meV in the second, and that gain is counted. One that runs out of steps may have up to 50 meV left. The size correction (after Kumagai and Oba) uses a static permittivity of 22.", "Only the nearest neighbours are listed, so longer bonds may be left out.", "The remaining notes are on the crystal's structure and ground state.", "In an intermetallic compound, boride, carbide or silicide of a transition metal, the gap in r²SCAN can be too wide as well as too narrow.", "With spin–orbit coupling a gap in r²SCAN is usually too narrow, so it needn't be nearer the real one than the gap without."], "caution": "Some of these results are doubtful; see the notes after them.", "values": {"host_band_gap_eV": 1.63, "stable_charges": [1, 0], "further_charges_may_be_stable": true, "transition_levels": [{"charges": "+1/0", "above_valence_band_eV": 1.61, "below_conduction_band_eV": 0.02, "kind": "shallow donor"}], "formation_energy_with_fermi_level_at_valence_band_top_eV": {"+1": -0.72, "0": 0.89}, "formation_energy_with_fermi_level_in_mid_gap_eV": 0.09, "growth_for_these_energies": {"favours_the_defect": "most", "chemical_potentials_from_elements_at_0_K_eV": {"Sb": -0.57, "Ge": -0.93}, "in_equilibrium_with": ["solid Ti₅Ge₃ from the Materials Project", "solid TiPt from the Materials Project", "solid Ti₃Pt₄Sb₄ from OQMD"]}}, "structure": {"cell": {"a": 5.948}, "sites": [["Ti", "4a", 0, 0, 0], ["Pt", "4c", 0.25, 0.25, 0.25], ["Ge", "4b", 0.5, 0.5, 0.5]], "relaxed_in": "r²SCAN", "starting_structure": "a calculated one from the Materials Project"}, "ground_state": {"method": "r²SCAN", "program": "our DFT code", "energy_above_hull_meV_per_atom": 0, "magnetic_order": "none"}, "notes_on_the_results": {"notes": ["Aligned by the mean electrostatic potential, HSE06's valence-band top lies 0.20 eV below r²SCAN's, and its conduction-band bottom 0.33 eV above r²SCAN's, whose gap is 1.09 eV with the supercell's settings. These values leave out spin–orbit coupling, which narrows the ground state's gap by 0.13 eV. Unless it is said below, a deep level stays put while those edges move, so its depth changes by that edge's shift.", "The level (+1/0) is shallow: no deeper state of its electron was found by a search that began in PBEsol, and a hydrogen-like model with a calculated band mass of 0.59 free-electron masses binds it by roughly 0.016 eV.", "At a charge of +1, it has 4 Pt at 2.63 Å and 6 Ti at 3.02 Å, where Ge had 4 Pt at 2.58 Å and 6 Ti at 2.97 Å.", "This method can miss carriers that trap themselves on low-spin Co in its oxides, so it may miss one on Pt here, and a shallow level may in truth be deep. At a charge of −1 the extra electrons spread widely from each of the search's usual starting structures that settled in PBEsol, whose conduction band lies too low. So four distorted starting structures were relaxed again at a k-point where that band lies 0.35 eV higher. None gave a settled structure with those electrons localised in the gap. A DX centre isn't ruled out.", "With the Fermi level less than 0.72 eV above the valence-band top its energy is below zero, so it would form until it had pushed the Fermi level back."]}, "run_times": {"this_property": ["Our DFT code, r²SCAN single point (3 atoms, 6×6×6 k-mesh): 4 s on 4 vCPUs (AMD EPYC).", "Our DFT code, HSE06 single point with band energies (3 atoms, 7×7×7 k-mesh, bands at 3 k-points): 24 s on 16 vCPUs (AMD EPYC).", "Our DFT code, r²SCAN single point with band energies (3 atoms, 7×7×7 k-mesh, bands at 4 k-points): 6 s on 4 vCPUs (AMD EPYC).", "Our DFT code, r²SCAN DFPT Γ-point phonons, permittivity and Born charges with their ground state (3 atoms, 7×7×7 k-mesh, further k-points of its own for the field's response): 13 s on 4 vCPUs (AMD EPYC).", "pydefect, finite-size charge corrections, 7 runs: 2 s each on 4 vCPUs (Intel Xeon), summing to 14 s.", "Its runs, timed or not, include those on the perfect crystal, and any on an element, but not those behind its hull of competing phases."]}}